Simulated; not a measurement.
{"formula": "Sr2MnTe3", "space_group": "Pnma", "property": "Bader charges", "method": {"name": "r²SCAN+rVV10, with Bader's analysis of the density", "program": "our DFT code", "known_error": "In our tests on over 100 crystals, our DFT code's and VASP's mean charges of an element differed by 0.01 e in the median, and by about 0.3 e at most, in perchlorates, where our DFT code's match a calculation with all the electrons."}, "notes": ["Sites are numbered by element in the order of the structure's list, and are given only where an element's atoms differ by 0.05 e or more.", "A Bader charge is not an oxidation state: in a salt it's usually smaller, and in an alloy it also counts how the atoms share the space.", "Our own script averages the atoms' charges, and gives any maximum of the density on a bond between two like atoms of a non-metal or metalloid to those atoms.", "The values leave out spin–orbit coupling.", "The remaining notes are on the crystal's structure and ground state.", "Without a U, the gap in r²SCAN+rVV10 of a compound with moments on an open d shell can be several times too narrow.", "With spin–orbit coupling a gap in r²SCAN+rVV10 is usually too narrow, so it needn't be nearer the real one than the gap without.", "r²SCAN+rVV10 can choose the wrong magnetic order, or give one to a crystal that really has none."], "caution": "The crystal's structure or ground state is in some doubt; see the notes after the results.", "values": {"mean_charges_e": {"Sr": 1.5, "Mn": 0.9, "Te": -1.3}, "charges_of_unlike_sites_e": {"Te1": -1.24, "Te2": -1.33, "Te3": -1.32}, "mean_basin_volumes_Å3": {"Sr": 20.9, "Mn": 15.8, "Te": 46.7}}, "structure": {"cell": {"a": 9.435, "b": 4.551, "c": 18.402}, "sites": [["Sr", "4c", 0.0753, 0.25, 0.2139], ["Sr", "4c", 0.2464, 0.25, 0.9619], ["Mn", "4c", 0.128, 0.25, 0.6361], ["Te", "4c", 0.0115, 0.25, 0.4019], ["Te", "4c", 0.191, 0.25, 0.7788], ["Te", "4c", 0.3839, 0.25, 0.5719]], "relaxed_in": "r²SCAN+rVV10", "starting_structure": "a calculated one from the Alexandria database"}, "ground_state": {"method": "r²SCAN+rVV10", "program": "our DFT code", "energy_above_hull_meV_per_atom": 41, "magnetic_order": "antiferromagnetic"}, "notes_on_the_results": {"notes": ["The remaining notes are on the crystal's structure and ground state.", "The ground state's band edges weren't searched for again with spin–orbit coupling, so its gap with that may be too wide."]}, "run_times": {"this_property": ["Our DFT code, r²SCAN+rVV10 single point with Bader charges (48 atoms, 24 k-points, spin-polarised): 7.3 min on 16 vCPUs (AMD EPYC)."]}}